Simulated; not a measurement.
{"formula": "BaMgF4", "space_group": "Cmc2_1", "property": "point defect", "of": {"defect": "O on F's site", "site": ["F", "4a", 0, 0.4753, 0.3462]}, "method": {"name": "r²SCAN supercell at one k-point, searched from several starting structures in PBEsol, relaxed in VASP, given its energies by single points in our DFT code, corrected for its size, and set against HSE06's band edges", "program": "VASP 6.6.1 for the supercells' structures, with our DFT code for their energies, our DFT code for the band edges and the permittivity, and pydefect 0.10.1 for the correction", "known_error": "Twenty-four acceptors' levels were 0.26 eV from measured ones on average, and mostly too deep; formation energies were 0.5 eV off for Schottky and Frenkel pairs, nearly all in halides, and a like calculation of neutral oxygen vacancies was 0.8 eV off. All those tests but the oxygen vacancies' had VASP's energies for the supercells, and not our DFT code's. The cells weren't relaxed again in our DFT code, which would usually change the energies only slightly. A capture's relaxation and emission peak are more sensitive to that."}, "notes": ["The remaining notes are on the crystal's structure and ground state.", "The gap of a halide in r²SCAN is typically 25 to 35% too narrow, by our tests."], "caution": "Some of these results are doubtful; see the notes after them.", "structure": {"cell": {"a": 4.124, "b": 14.477, "c": 5.819}, "sites": [["Ba", "4a", 0, 0.148, 0], ["Mg", "4a", 0, 0.4141, 0.0366], ["F", "4a", 0, 0.079, 0.5453], ["F", "4a", 0, 0.3039, 0.2337], ["F", "4a", 0, 0.333, 0.772], ["F", "4a", 0, 0.4753, 0.3462]], "relaxed_in": "r²SCAN", "starting_structure": "a measured one from the Crystallography Open Database"}, "values": {"host_band_gap_eV": 9.31, "stable_charges": [2, 1, 0, -1], "transition_levels": [{"charges": "+2/+1", "above_valence_band_eV": 0.84, "below_conduction_band_eV": 8.47}, {"charges": "+1/0", "above_valence_band_eV": 1.97, "below_conduction_band_eV": 7.34}, {"charges": "0/-1", "above_valence_band_eV": 4.29, "below_conduction_band_eV": 5.03}], "formation_energy_with_fermi_level_at_valence_band_top_eV": {"+2": -0.98, "+1": null, "0": 1.84, "-1": 6.12}, "formation_energy_with_fermi_level_in_mid_gap_eV": 1.47, "growth_for_these_energies": {"favours_the_defect": "most", "chemical_potentials_from_elements_at_0_K_eV": {"O": -1.1, "F": -3.36}, "in_equilibrium_with": ["O₂ gas at 1000 K and 1 bar", "solid BaF₂ from the Materials Project", "solid Ba₂Mg₃F₁₀ from the Materials Project", "solid MgO from the Materials Project"]}, "unpaired_electrons": {"+2": 1, "+1": null, "0": 1, "-1": 0}, "capture_of_a_carrier": {"charge_before": 0, "captures": "electron", "zero_phonon_line_eV": 5.03, "relaxation_energy_eV": 1.89, "mean_phonon_energy_meV": 44, "huang_rhys_factor": 42.8, "classical_barrier_to_nonradiative_capture_eV": 1.3, "emission_peak_if_radiative_eV": 3.13, "emission_width_at_300_K_eV": 0.82}}, "ground_state": {"method": "r²SCAN", "program": "our DFT code", "energy_above_hull_meV_per_atom": 4, "magnetic_order": "none"}, "notes_on_the_results": {"notes": ["Charges from +3 to −1 were calculated, in a supercell of 48 atoms whose images lie 9.5 Å apart. There, at one mean-value k-point, away from Γ, VASP relaxed 17 defect structures with PBEsol, and then, with r²SCAN, the best at each charge that the defect held. A relaxation stops, often at its first step in the second functional, once it is predicted to gain under 4 meV more in the first or 8 meV in the second, and that gain is counted. One that runs out of steps may have up to 50 meV left. The size correction (after Kumagai and Oba) uses a static permittivity of 8.0 to 15.4 by axis. Of three sites it is on the one that is lowest at a charge of −1, by 0.05 and 0.22 eV in PBEsol. Its other charges were started only there, and on another site its levels may differ. Of the four sites that F has, only three were calculated.", "Aligned by the mean electrostatic potential, HSE06's valence-band top lies 1.07 eV below r²SCAN's, and its conduction-band bottom 0.29 eV above r²SCAN's, whose gap is 7.95 eV with the supercell's settings. Unless it is said below, a deep level stays put while those edges move, so its depth changes by that edge's shift.", "The formation energies and levels are from single points in our DFT code with r²SCAN, at the same k-point, on the structures that VASP relaxed: the perfect cell's and the defect's at charges of +3, +2, +1, 0 and −1. The elements' energies are our DFT code's too, as the chemical potentials are. The structures, the spins, the orbitals that decide which states count and the relaxation that follows a capture are VASP's. So are r²SCAN's own gap and band edges above, and the energy by which the perfect crystal traps a carrier, which therefore compares only roughly with the energies here.", "At a charge of −1, it has 2 Mg at 1.90 to 1.94 Å and 2 Ba at 2.68 Å, where F had 2 Mg at 1.95 to 2.01 Å and 2 Ba at 2.87 Å. At a charge of 0, with one unpaired electron and 90% of the atoms' spin on one O, it has 2 Mg at 1.99 to 2.04 Å and 2 Ba at 2.98 Å, where F had 2 Mg at 1.95 to 2.01 Å and 2 Ba at 2.87 Å. At a charge of +1, it has 1 F at 1.53 Å and 2 Mg at 2.05 Å, where F had 2 Mg at 1.95 to 2.01 Å and 2 Ba at 2.87 Å (of which 2 Ba are now 3.09 to 3.14 Å away), and one F atom has moved 1.1 Å towards the defect's site. At a charge of +2, with one unpaired electron and 48% of the atoms' spin on one O, it has 1 F at 1.45 Å and 2 Mg at 2.11 to 2.14 Å, where F had 2 Mg at 1.95 to 2.01 Å and 2 Ba at 2.87 Å (of which 2 Ba are now 3.25 to 3.34 Å away), and lies 0.4 Å off the site, and one F atom has moved 1.1 Å towards the defect's site.", "These energies put the crystal 4 meV per atom above its competing phases of other formulas, which is within the functional's error, so it is taken as level with them, which narrows the chemical potentials' range or fixes them.", "At a charge of 0 the defect can capture an electron from the conduction-band bottom, which frees 5.03 eV. The atoms then move, by 4.2 amu^½ Å in mass-weighted distance, and give 1.89 eV to phonons, so the emission peaks at 3.13 eV. Of that relaxation, 0.78 eV is the correction for the cell's size, mostly for the ions' polarisation beyond it. The motion and its forces are only those within the cell. By the forces that set off that motion, the phonons' mean energy is 44 meV, and so the Huang–Rhys factor is 43. That makes the band 0.68 eV wide at half its height in the cold, and 0.82 eV at 300 K. The two states' parabolas cross 1.3 eV up, which is the classical barrier to capture without light. Any error in HSE06's gap passes into these energies. Stiff modes rule the phonons' mean energy, so the Huang–Rhys factor is a lower bound. The electron is taken from its band's edge, though by this method it first traps itself in this crystal, by 0.46 eV, which would lower the zero-phonon line by as much. In our tests in GaN, this method's emission peaks were 0.15 to 0.9 eV too low.", "At a charge of +3 at least one starting structure didn't settle, or rearranged the whole cell, and is left out.", "F₂ and O₂ are taken as no richer than at 1000 K and 1 bar, and all else is at 0 K. With the Fermi level near enough to the valence-band top, or less than 3.19 eV below the conduction-band bottom, its energy is below zero, so it would form until it had pushed the Fermi level back.", "The level (+2/+1) lies inside r²SCAN's own valence band, and would leave the gap if it moved with that edge to HSE06's. By this method, the last hole at a charge of +2 and +1 is bound hardly more deeply, if at all, than one that traps itself in the perfect crystal, which gains 1.96 eV with its self-interaction avoided. So it may belong or pass to the host, and those charges may not be stable. Only the nearest neighbours are listed, so longer bonds may be left out. HSE06 often makes so wide a gap too narrow, by a few tenths of an eV or, in the widest, by over 2 eV, so levels may lie further from one edge or both than is given, and one just inside the true gap may be missed. The edges' error also passes into the formation energies of charged states, and of those with a shallow or localised carrier.", "With two or more holes, this defect may have a lower structure than the search found, since the atoms around it can then bond or move in more ways than were tried. So the values that this is likeliest to change aren't given, and the others are for the structures that were found."]}, "run_times": {"this_property": ["Our DFT code, r²SCAN single point, 7 runs: from 9 s (12 atoms, 48 k-points) to 39 s (48 atoms, 1 k-point, spin-polarised) on 4 vCPUs, summing to 2.6 min.", "Our DFT code, HSE06 single point with band energies (12 atoms, 36 k-points, bands at 3 k-points): 46 s on 16 vCPUs (AMD EPYC).", "Our DFT code, r²SCAN single point with band energies (12 atoms, 135 k-points, bands at 4 k-points): 18 s on 4 vCPUs (AMD EPYC).", "Our DFT code, r²SCAN DFPT Γ-point phonons, permittivity and Born charges with their ground state (12 atoms, 48 k-points, further k-points of its own for the field's response): 18 s on 16 vCPUs (AMD EPYC).", "pydefect, finite-size charge corrections, 20 runs: 2 to 3 s each on 4 vCPUs (AMD EPYC), summing to 52 s.", "Its runs, timed or not, include those on the perfect crystal, and any on an element, but not those behind its hull of competing phases."]}}